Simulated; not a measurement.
{"formula": "Sr3Zn2In3", "space_group": "Cmcm", "property": "relaxed structure and formation energy", "method": {"name": "r²SCAN", "program": "dft", "known_error": "On alloys and other crystals with few anions or none in our tests, it missed measured formation enthalpies by 0.05 eV per atom and volumes by 1.5% on average. Its competing phases and elements may have used any of our builds. Put on one zero, their energies agreed within 0.13 meV per atom in nine of ten, but about one magnetic run in fifty ended in another state."}, "notes": ["A learned potential took the relaxation's first steps, and DFT finished it. No distortion of lower symmetry was looked for, except any that an order of spins or orbitals brings, so the crystal may be unstable against one.", "The hull is built from a list of measured and predicted phases of these elements, in the same method. Most of those were relaxed by a learned potential and then loosely by DFT, which in a few left the potential's cell as it was.", "The states at the Fermi level are averaged over about 0.1 eV.", "A label such as Sr1 counts that element's sites, in the structure's order.", "The formation energy is relative to fcc Sr (ferromagnetic in r²SCAN, unlike the real metal; the moments lower that metal by about 8 meV per Sr atom), hcp Zn and tetragonal In.", "Our list of phases has no other structure of this formula, so none was compared."], "structure": {"cell": {"a": 4.803, "b": 11.713, "c": 16.413}, "sites": [["Sr", "4c", 0, 0.1222, 0.25], ["Sr", "8f", 0, 0.4072, 0.1067], ["Zn", "8f", 0, 0.297, 0.6004], ["In", "4c", 0, 0.8274, 0.25], ["In", "8f", 0, 0.1218, 0.0383]], "relaxed_in": "r²SCAN", "before_relaxation": {"source": "a calculated one from the Alexandria database", "space_group": "Cmcm", "cell": {"a": 4.847, "b": 11.82, "c": 16.455}, "sites": [["Sr", "4c", 0, 0.1255, 0.25], ["Sr", "8f", 0, 0.409, 0.1072], ["Zn", "8f", 0, 0.2962, 0.6008], ["In", "4c", 0, 0.8326, 0.25], ["In", "8f", 0, 0.1213, 0.0383]]}}, "values": {"formation_energy_eV_per_atom": -0.458, "energy_above_hull_meV_per_atom": 23, "cohesive_energy_eV_per_atom": 2.4, "band_gap_eV": 0.0, "states_at_fermi_level_per_eV_per_atom": 0.68, "unenhanced_sommerfeld_coefficient_mJ_per_K2_per_mol_of_atoms": 1.6, "density_g_per_cm3": 5.31, "volume_Å3_per_atom": 28.85, "magnetic_order": "none", "dimensions_of_bonding": 3, "is_polar": false, "nearest_neighbours_Å": {"Zn–In": 2.78, "Sr–Zn": 3.39, "Sr–In": 3.4}, "neighbours": {"Sr1": "5 In (2 at 3.40, 1 at 3.45 and 2 at 3.47 Å), 4 Zn at 3.56 Å and 6 Sr (2 at 4.08 and 4 at 4.20 Å)", "Sr2": "4 Zn (2 at 3.39, 1 at 3.47 and 1 at 3.64 Å), 7 In at 3.40 to 3.65 Å and 4 Sr (1 at 4.08, 1 at 4.12 and 2 at 4.20 Å)", "Zn": "4 In (2 at 2.78, 1 at 2.86 and 1 at 3.07 Å) and 6 Sr at 3.39 to 3.64 Å", "In1": "2 Zn at 2.86 Å (119° apart) and 7 Sr (2 at 3.40, 1 at 3.45 and 4 at 3.49 Å)", "In2": "3 Zn (2 at 2.78 and 1 at 3.07 Å), 1 In at 3.12 Å and 6 Sr at 3.40 to 3.65 Å"}, "lowest_mixture_of_other_formulas": [{"formula": "SrIn", "space_group": "Fdd2", "share_of_atoms": 0.55, "formation_energy_eV_per_atom": -0.564, "structure_is_from": "the Materials Project"}, {"formula": "SrZn5", "space_group": "Pnma", "share_of_atoms": 0.3, "formation_energy_eV_per_atom": -0.26, "structure_is_from": "the Materials Project"}, {"formula": "SrIn2", "space_group": "P6_3/mmc", "share_of_atoms": 0.15, "formation_energy_eV_per_atom": -0.621, "structure_is_from": "the Materials Project"}], "energy_above_that_mixture_meV_per_atom": 23}, "notes_on_the_results": {"notes": ["The relaxed crystal is itself among the listed phases, one from Alexandria.", "No moments survive from a start with parallel spins."]}, "run_times": {"relaxation_and_ground_state": ["The learned potential PET-MAD, first guess at the structure, which DFT may not use (16 atoms): 16 s on 4 vCPUs (Intel Xeon).", "r²SCAN single point, 4 runs (16 atoms): from 43 s (96 k-points, light settings) to 69 s (24 k-points, spin-polarised) on 4 vCPUs (Intel Xeon), summing to 3.7 min.", "r²SCAN relaxation (16 atoms, 96 k-points, 5 steps): 97 s on 4 vCPUs (Intel Xeon Platinum 8124M).", "r²SCAN single point with band energies (16 atoms, 120 k-points, bands at 112 k-points): 44 s on 4 vCPUs (AMD EPYC 9R45).", "Together these used 25 vCPU-minutes."]}}